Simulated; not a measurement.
{"material": "monolayer SnSe on Y(0001)", "family": "contacts to monolayer semiconductors", "design": {"channel": "SnSe", "contact": "Y", "face": null}, "system": "monolayer SnSe on Y(0001)", "channel": "SnSe", "contact": "Y", "contact_structure": "hcp", "contact_face": "(0001)", "method": "One unstrained sheet on a slab of the contact, relaxed in r²SCAN+rVV10 by our DFT code, with 0.1 eV of Gaussian smearing, from a structure that the learned potential PET-MAD had chosen and relaxed. The Fermi level and the electrostatic potential are from r²SCAN+rVV10 single points in our DFT code. The work of separation is from r²SCAN+rVV10 single points on the whole and its two parts, in our DFT code. The free sheet's HSE06 band edges, from our DFT code, with corrections for spin–orbit coupling and the k-mesh from r²SCAN+rVV10 in VASP 6.6.1 (our patched build), are placed by the electrostatic potential at the sheet's innermost atoms. The values are the cells' weighted mean.", "check_against_measurements": {"summary": "Against published spectra of 18 monolayers on clean conductors (such as those of Bruix et al.), hole barriers were 0.20 eV off (root mean square, and 0.64 at worst), and the change from one channel to another 0.13 eV off, while three monolayer transistors' electron barriers (Xing et al. and Liu et al.) were 0.16 to 0.63 eV under the calculated ones. The change from one contact to another is much less sure: in those spectra it was 0.23 eV off, no better than predicting no change (0.20), and in devices, mostly of thicker flakes that were calculated as one sheet, it was 0.34 eV off against 0.42, a gain that rests on one laboratory's series, with only 5 of 14 large calculated changes measured at half their size or more. One more measured contact gave no result, as its relaxation didn't settle. A later comparison, with one spectrum each of MoSSe, WSSe, PtTe₂, phosphorene, arsenene and PbI₂ (such as that of Sakano et al.), was worse: their hole barriers were 0.38 eV off (0.73 for phosphorene), and a change of channel 0.41 eV, against 0.73 for predicting none. Beyond those, only the dichalcogenides of Mo and W, PtSe₂, InSe and GaSe were compared. The other properties, the metallic compounds and most of the other contacts weren't.", "properties": {"electron barrier": {"bar": "missed, with an error of 0.23 eV in a change of contact in spectra, against 0.20 for predicting no change, though it met the bar in devices and, over all the spectra, for a change of channel", "least_change_taken_as_resolved": "0.45 eV"}, "hole barrier": {"bar": "missed, with an error of 0.23 eV in a change of contact in spectra, against 0.20 for predicting no change, though it met the bar in devices and, over all the spectra, for a change of channel", "least_change_taken_as_resolved": "0.45 eV"}}, "failed": {"a barrier's change between two contacts, against spectra": "an error in a change of 0.23 eV, against a bar of 0.40 and 0.20 for predicting no change, though it beat that against devices"}}, "limits": "This is an ideal, clean and static contact to an undoped sheet, unlike a metal that is evaporated straight onto one. The free sheet's edges are moved rigidly, which leaves out the contact's screening of the gap and the mixing of their states. Barriers read from transistors can be far lower. Only pure Fe, Co and Ni have spin, and no charge density wave is looked for, though a contact's free top layer can relax into one. The sheet can shift one thin slab's work function by up to about 0.3 eV.", "caution": "Some of these results are doubtful; see the notes after them.", "definitions": "The electron barrier is the sheet's conduction edge less the Fermi level, and the hole barrier the Fermi level less its valence edge. The spacing is between the two facing planes of atoms. Each element of the sheet's lower face counts as a plane of its own, and the spacing is to the mean height of whichever lies lower. The work of separation parts the two without letting either relax.", "free_sheet": {"structure": "puckered", "lattice_A": [4.163, 4.5], "ionisation_energy_eV": 4.752, "electron_affinity_eV": 3.206}, "values": {"electron_barrier_eV": 0.744, "hole_barrier_eV": 0.802, "work_function_of_slab_underside_eV": 3.291, "vacuum_level_change_on_adding_sheet_eV": 1.185, "rigid_work_of_separation_J_per_m2": 3.695, "spacing_between_outer_planes_A": 2.031}, "cells": [{"contact_thickness": "4 planes", "contact_strains": [0.0315, -0.0083], "area_A2": 131.15, "weight": 0.5, "values": {"electron_barrier_eV": 0.755, "hole_barrier_eV": 0.791, "work_function_of_slab_underside_eV": 3.295, "vacuum_level_change_on_adding_sheet_eV": 1.247, "rigid_work_of_separation_J_per_m2": 3.735, "spacing_between_outer_planes_A": 2.064}, "largest_force_eV_per_A": 0.034, "structure_from_learned_potential": {"cell_A": [[4.163, 9.0, 0.0], [-12.489, 4.5, 0.0], [0.0, 0.0, 28.863]], "symbols": ["Sn", "Sn", "Se", "Se", "Sn", "Sn", "Se", "Se", "Sn", "Sn", "Se", "Se", "Sn", "Sn", "Se", "Se", "Sn", "Sn", "Se", "Se", "Sn", "Sn", "Se", "Se", "Sn", "Sn", "Se", "Se", "Y", "Y", "Y", "Y", "Y", "Y", "Y", "Y", "Y", "Y", "Y", "Y", "Y", "Y", "Y", "Y", "Y", "Y", "Y", "Y", "Y", "Y", "Y", "Y", "Y", "Y", "Y", "Y", "Y", "Y", "Y", "Y", "Y", "Y", "Y", "Y", "Y", "Y", "Y", "Y", "Y", "Y", "Y", "Y"], "positions_A": [[-15.575, 19.552, 17.895], [-13.528, 21.333, 21.018], [-15.244, 19.236, 20.513], [-12.876, 19.23, 17.374], [-15.48, 22.408, 18.117], [-13.659, 25.674, 21.405], [-16.035, 24.351, 21.687], [-12.95, 25.005, 18.8], [-10.105, 17.619, 17.88], [-10.262, 22.003, 20.175], [-11.232, 19.843, 21.376], [-9.617, 20.879, 17.113], [-12.515, 22.307, 18.222], [-9.985, 25.609, 20.146], [-11.19, 23.845, 21.863], [-9.258, 24.514, 17.281], [-5.894, 13.831, 17.965], [-4.723, 17.621, 20.552], [-6.858, 14.344, 20.255], [-5.87, 16.744, 17.293], [-7.529, 18.982, 17.777], [-4.837, 21.488, 20.036], [-6.842, 19.32, 20.226], [-4.492, 20.707, 17.325], [-7.473, 22.889, 19.2], [-5.602, 26.536, 20.794], [-7.518, 24.635, 21.195], [-5.09, 24.125, 17.377], [0.904, 7.45, 15.393], [0.324, 3.562, 15.421], [0.068, 0.013, 15.323], [-2.288, 9.379, 15.47], [-2.651, 5.72, 15.279], [-2.985, 2.105, 15.466], [-5.645, 11.186, 16.1], [-5.683, 7.723, 15.514], [-6.027, 4.077, 15.6], [-8.858, 9.636, 15.475], [-9.062, 5.949, 15.293], [-0.505, 5.591, 12.559], [-0.883, 1.909, 12.559], [2.902, 7.228, 12.559], [-3.532, 7.637, 12.559], [-3.911, 3.955, 12.559], [-0.126, 9.273, 12.559], [-6.56, 9.682, 12.559], [-6.939, 6.0, 12.559], [-3.154, 11.319, 12.559], [-9.966, 8.046, 12.559], [-10.345, 4.364, 12.559], [0.757, 7.364, 9.717], [0.378, 3.682, 9.717], [0.0, 0.0, 9.717], [-2.271, 9.41, 9.717], [-2.649, 5.728, 9.717], [-3.028, 2.046, 9.717], [-5.298, 11.455, 9.717], [-5.677, 7.773, 9.717], [-6.056, 4.091, 9.717], [-8.705, 9.819, 9.717], [-9.083, 6.137, 9.717], [-0.505, 5.591, 7.0], [-0.883, 1.909, 7.0], [2.902, 7.228, 7.0], [-3.532, 7.637, 7.0], [-3.911, 3.955, 7.0], [-0.126, 9.273, 7.0], [-6.56, 9.682, 7.0], [-6.939, 6.0, 7.0], [-3.154, 11.319, 7.0], [-9.966, 8.046, 7.0], [-10.345, 4.364, 7.0]]}, "structure_after_dft": {"cell_A": [[4.163, 9.0, 0.0], [-12.489, 4.5, 0.0], [0.0, 0.0, 28.863]], "symbols": ["Sn", "Sn", "Se", "Se", "Sn", "Sn", "Se", "Se", "Sn", "Sn", "Se", "Se", "Sn", "Sn", "Se", "Se", "Sn", "Sn", "Se", "Se", "Sn", "Sn", "Se", "Se", "Sn", "Sn", "Se", "Se", "Y", "Y", "Y", "Y", "Y", "Y", "Y", "Y", "Y", "Y", "Y", "Y", "Y", "Y", "Y", "Y", "Y", "Y", "Y", "Y", "Y", "Y", "Y", "Y", "Y", "Y", "Y", "Y", "Y", "Y", "Y", "Y", "Y", "Y", "Y", "Y", "Y", "Y", "Y", "Y", "Y", "Y", "Y", "Y"], "positions_A": [[-15.547, 19.473, 17.862], [-13.591, 21.299, 21.003], [-15.212, 19.131, 20.488], [-12.868, 19.186, 17.372], [-15.379, 22.327, 18.195], [-13.52, 25.739, 21.405], [-15.901, 24.407, 21.725], [-12.84, 25.082, 18.778], [-10.02, 17.67, 17.88], [-10.305, 22.018, 20.253], [-11.261, 19.868, 21.449], [-9.599, 20.825, 17.166], [-12.447, 22.362, 18.222], [-9.968, 25.52, 20.154], [-11.263, 23.837, 21.938], [-9.268, 24.458, 17.308], [-6.026, 13.881, 17.921], [-4.616, 17.653, 20.627], [-6.783, 14.444, 20.249], [-5.823, 16.75, 17.28], [-7.425, 19.037, 17.741], [-4.797, 21.572, 20.167], [-6.771, 19.342, 20.201], [-4.156, 20.722, 17.516], [-7.526, 22.865, 19.14], [-5.605, 26.6, 20.788], [-7.461, 24.638, 21.127], [-5.118, 24.086, 17.412], [0.766, 7.368, 15.226], [0.325, 3.511, 15.464], [-0.004, -0.056, 15.344], [-2.296, 9.322, 15.455], [-2.662, 5.695, 15.27], [-2.987, 2.085, 15.474], [-5.556, 11.168, 16.137], [-5.672, 7.675, 15.536], [-5.96, 4.016, 15.522], [-8.846, 9.736, 15.576], [-9.052, 5.941, 15.309], [-0.505, 5.591, 12.553], [-0.883, 1.909, 12.553], [2.902, 7.228, 12.553], [-3.532, 7.637, 12.553], [-3.911, 3.955, 12.553], [-0.126, 9.273, 12.553], [-6.56, 9.682, 12.553], [-6.939, 6.0, 12.553], [-3.154, 11.319, 12.553], [-9.966, 8.046, 12.553], [-10.345, 4.364, 12.553], [0.757, 7.364, 9.727], [0.378, 3.682, 9.727], [0.0, 0.0, 9.727], [-2.271, 9.41, 9.727], [-2.649, 5.728, 9.727], [-3.028, 2.046, 9.727], [-5.298, 11.455, 9.727], [-5.677, 7.773, 9.727], [-6.056, 4.091, 9.727], [-8.705, 9.819, 9.727], [-9.083, 6.137, 9.727], [-0.505, 5.591, 6.954], [-0.883, 1.909, 6.954], [2.902, 7.228, 6.954], [-3.532, 7.637, 6.954], [-3.911, 3.955, 6.954], [-0.126, 9.273, 6.954], [-6.56, 9.682, 6.954], [-6.939, 6.0, 6.954], [-3.154, 11.319, 6.954], [-9.966, 8.046, 6.954], [-10.345, 4.364, 6.954]]}}, {"contact_thickness": "5 planes", "contact_strains": [0.0315, -0.0083], "area_A2": 131.15, "weight": 0.5, "values": {"electron_barrier_eV": 0.733, "hole_barrier_eV": 0.813, "work_function_of_slab_underside_eV": 3.287, "vacuum_level_change_on_adding_sheet_eV": 1.123, "rigid_work_of_separation_J_per_m2": 3.656, "spacing_between_outer_planes_A": 1.999}, "largest_force_eV_per_A": 0.016, "structure_from_learned_potential": {"cell_A": [[4.163, 9.0, 0.0], [-12.489, 4.5, 0.0], [0.0, 0.0, 31.705]], "symbols": ["Sn", "Sn", "Se", "Se", "Sn", "Sn", "Se", "Se", "Sn", "Sn", "Se", "Se", "Sn", "Sn", "Se", "Se", "Sn", "Sn", "Se", "Se", "Sn", "Sn", "Se", "Se", "Sn", "Sn", "Se", "Se", "Y", "Y", "Y", "Y", "Y", "Y", "Y", "Y", "Y", "Y", "Y", "Y", "Y", "Y", "Y", "Y", "Y", "Y", "Y", "Y", "Y", "Y", "Y", "Y", "Y", "Y", "Y", "Y", "Y", "Y", "Y", "Y", "Y", "Y", "Y", "Y", "Y", "Y", "Y", "Y", "Y", "Y", "Y", "Y", "Y", "Y", "Y", "Y", "Y", "Y", "Y", "Y", "Y", "Y", "Y"], "positions_A": [[-12.526, 14.194, 20.653], [-12.093, 17.109, 23.136], [-13.468, 14.708, 22.992], [-12.273, 17.314, 20.212], [-14.435, 19.369, 20.713], [-11.735, 21.594, 22.73], [-13.828, 19.902, 23.15], [-11.689, 21.111, 20.023], [-9.638, 15.694, 20.639], [-7.691, 17.308, 23.708], [-9.685, 15.452, 23.267], [-6.83, 15.319, 20.245], [-9.248, 18.595, 20.754], [-7.743, 21.214, 23.959], [-9.886, 19.573, 23.171], [-6.711, 21.104, 21.431], [-5.893, 9.89, 22.016], [-3.933, 13.419, 23.629], [-5.777, 11.436, 24.21], [-3.215, 11.048, 20.127], [-4.484, 13.349, 20.746], [-4.386, 17.872, 23.078], [-5.454, 15.68, 24.181], [-3.545, 16.931, 19.972], [-6.366, 18.351, 20.915], [-3.903, 21.592, 23.218], [-5.36, 19.801, 24.705], [-3.301, 20.531, 20.174], [0.699, 7.142, 18.632], [0.425, 3.646, 18.26], [0.027, 0.068, 18.431], [-2.236, 9.332, 18.174], [-2.713, 5.583, 18.249], [-3.064, 1.948, 18.09], [-5.321, 11.484, 18.264], [-5.587, 7.745, 18.187], [-6.115, 3.963, 18.359], [-8.657, 9.844, 18.215], [-9.054, 6.146, 18.152], [-0.505, 5.591, 15.39], [-0.883, 1.909, 15.39], [2.902, 7.228, 15.39], [-3.532, 7.637, 15.39], [-3.911, 3.955, 15.39], [-0.126, 9.273, 15.39], [-6.56, 9.682, 15.39], [-6.939, 6.0, 15.39], [-3.154, 11.319, 15.39], [-9.966, 8.046, 15.39], [-10.345, 4.364, 15.39], [0.757, 7.364, 12.556], [0.378, 3.682, 12.556], [0.0, 0.0, 12.556], [-2.271, 9.41, 12.556], [-2.649, 5.728, 12.556], [-3.028, 2.046, 12.556], [-5.298, 11.455, 12.556], [-5.677, 7.773, 12.556], [-6.056, 4.091, 12.556], [-8.705, 9.819, 12.556], [-9.083, 6.137, 12.556], [-0.505, 5.591, 9.713], [-0.883, 1.909, 9.713], [2.902, 7.228, 9.713], [-3.532, 7.637, 9.713], [-3.911, 3.955, 9.713], [-0.126, 9.273, 9.713], [-6.56, 9.682, 9.713], [-6.939, 6.0, 9.713], [-3.154, 11.319, 9.713], [-9.966, 8.046, 9.713], [-10.345, 4.364, 9.713], [0.757, 7.364, 7.0], [0.378, 3.682, 7.0], [0.0, 0.0, 7.0], [-2.271, 9.41, 7.0], [-2.649, 5.728, 7.0], [-3.028, 2.046, 7.0], [-5.298, 11.455, 7.0], [-5.677, 7.773, 7.0], [-6.056, 4.091, 7.0], [-8.705, 9.819, 7.0], [-9.083, 6.137, 7.0]]}, "structure_after_dft": {"cell_A": [[4.163, 9.0, 0.0], [-12.489, 4.5, 0.0], [0.0, 0.0, 31.705]], "symbols": ["Sn", "Sn", "Se", "Se", "Sn", "Sn", "Se", "Se", "Sn", "Sn", "Se", "Se", "Sn", "Sn", "Se", "Se", "Sn", "Sn", "Se", "Se", "Sn", "Sn", "Se", "Se", "Sn", "Sn", "Se", "Se", "Y", "Y", "Y", "Y", "Y", "Y", "Y", "Y", "Y", "Y", "Y", "Y", "Y", "Y", "Y", "Y", "Y", "Y", "Y", "Y", "Y", "Y", "Y", "Y", "Y", "Y", "Y", "Y", "Y", "Y", "Y", "Y", "Y", "Y", "Y", "Y", "Y", "Y", "Y", "Y", "Y", "Y", "Y", "Y", "Y", "Y", "Y", "Y", "Y", "Y", "Y", "Y", "Y", "Y", "Y"], "positions_A": [[-12.512, 14.186, 20.62], [-11.718, 17.304, 22.915], [-13.357, 14.975, 22.894], [-12.333, 17.296, 20.048], [-14.349, 19.367, 20.66], [-11.537, 21.663, 22.801], [-13.463, 19.688, 23.074], [-11.671, 21.158, 20.076], [-9.688, 15.692, 20.701], [-7.617, 17.277, 23.772], [-9.323, 15.179, 23.334], [-6.868, 15.246, 20.262], [-9.367, 18.612, 21.011], [-7.447, 21.69, 23.937], [-9.532, 19.973, 23.473], [-6.51, 21.199, 21.266], [-5.774, 9.844, 22.094], [-3.842, 13.428, 23.617], [-5.675, 11.487, 24.189], [-3.204, 11.06, 20.127], [-4.395, 13.396, 20.744], [-4.369, 17.97, 22.981], [-5.272, 15.796, 24.187], [-3.609, 16.844, 20.021], [-6.45, 18.404, 20.948], [-3.796, 21.609, 23.007], [-5.285, 19.904, 24.608], [-3.167, 20.363, 20.162], [0.744, 7.134, 18.61], [0.422, 3.579, 18.264], [0.016, -0.035, 18.519], [-2.206, 9.322, 18.188], [-2.629, 5.602, 18.328], [-2.992, 2.008, 18.092], [-5.285, 11.46, 18.222], [-5.592, 7.752, 18.225], [-6.151, 3.97, 18.294], [-8.674, 9.761, 18.211], [-9.107, 6.119, 18.145], [-0.505, 5.591, 15.385], [-0.883, 1.909, 15.385], [2.902, 7.228, 15.385], [-3.532, 7.637, 15.385], [-3.911, 3.955, 15.385], [-0.126, 9.273, 15.385], [-6.56, 9.682, 15.385], [-6.939, 6.0, 15.385], [-3.154, 11.319, 15.385], [-9.966, 8.046, 15.385], [-10.345, 4.364, 15.385], [0.757, 7.364, 12.576], [0.378, 3.682, 12.576], [0.0, 0.0, 12.576], [-2.271, 9.41, 12.576], [-2.649, 5.728, 12.576], [-3.028, 2.046, 12.576], [-5.298, 11.455, 12.576], [-5.677, 7.773, 12.576], [-6.056, 4.091, 12.576], [-8.705, 9.819, 12.576], [-9.083, 6.137, 12.576], [-0.505, 5.591, 9.73], [-0.883, 1.909, 9.73], [2.902, 7.228, 9.73], [-3.532, 7.637, 9.73], [-3.911, 3.955, 9.73], [-0.126, 9.273, 9.73], [-6.56, 9.682, 9.73], [-6.939, 6.0, 9.73], [-3.154, 11.319, 9.73], [-9.966, 8.046, 9.73], [-10.345, 4.364, 9.73], [0.757, 7.364, 6.967], [0.378, 3.682, 6.967], [0.0, 0.0, 6.967], [-2.271, 9.41, 6.967], [-2.649, 5.728, 6.967], [-3.028, 2.046, 6.967], [-5.298, 11.455, 6.967], [-5.677, 7.773, 6.967], [-6.056, 4.091, 6.967], [-8.705, 9.819, 6.967], [-9.083, 6.137, 6.967]]}}], "notes_on_the_results": {"notes": ["in the first cell, the contact's top atoms have rearranged, by up to 0.72 Å over the learned potential's relaxation and DFT's, while the slab's underside was held flat, so the barriers and the step in the vacuum level include any change that this makes in the contact", "in the first cell, the atoms of the sheet's lowest plane lie from 1.68 to 3.29 Å over the contact's top plane, and the barriers are means over places that differ by up to 0.34 eV", "in the second cell, the atoms of the sheet's lowest plane lie from 1.74 to 2.98 Å over the contact's top plane, and the barriers are means over places that differ by up to 0.40 eV", "a bond in the sheet has changed by over 10%, so the barriers only say where the free sheet's edges would lie"]}, "run_times": ["starting structure from the learned potential PET-MAD, 2 runs (72 to 83 atoms): 71 to 77 s each on 16 vCPUs (Intel Xeon).", "r²SCAN+rVV10 relaxation in our DFT code, 2 runs (72 to 83 atoms): 651 to 4,845 s each on 16 vCPUs (AMD EPYC, Intel Xeon).", "r²SCAN+rVV10 single point in our DFT code, 2 runs (72 to 83 atoms): 97 to 114 s each on 60 vCPUs (AMD EPYC).", "r²SCAN+rVV10 single points on the whole and its two parts in our DFT code, 2 runs (72 to 83 atoms): 353 to 382 s each on 16 vCPUs (AMD EPYC)."]}